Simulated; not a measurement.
{"formula": "MgCo2(PO4)2F2", "space_group": "P-1", "property": "orbital make-up of the electronic states", "method": {"name": "r²SCAN+U (U = 2.3 eV on Co), with Löwdin's projections of the states", "program": "our DFT code", "known_error": "In our tests on eleven compounds of Cr to Ni, VASP's U, which acts on other orbitals than our DFT code's, gave the d states 1 to 9 points more of the valence edge, in one made the lowest empty state another band's, and moved the d states' centre up by up to 0.4 eV and the anion's p down by up to 0.6 in the five where those were compared, while another choice of orbitals often changes a share by 10 to 60% of itself."}, "notes": ["Our DFT code projects the states on free atoms' orbitals, made orthogonal by Löwdin's method, and our own script averages over energy, so counts and shares are approximate.", "A shell's centre is the mean energy of the middle 80% of its filled states, over all its element's atoms, and its marks are the means around their 10% and 90% points. Its count includes its share of the bonds, so a formally empty shell has one too.", "What a shell has below the lowest energy that is counted, as in the 2s bands of N, O and F, is left out, so its count can be short.", "Energies are from the valence-band top, and states are counted down to −12 eV. A shell may have gaps between its marks, so its centre is a mean and needn't be a level. Weight in a distant band can pull a mark far out, and the centre too.", "The U lowers the filled states of the shell that it acts on and raises the empty ones, so these figures depend on its size.", "The shares of the highest filled and the lowest empty state are means over any states that are degenerate with them. Those within 0.3 eV can differ, since a flatter band nearby can outweigh that state.", "The rest of the states lies in shells that aren't named, such as most elements' outer s, or in no orbital, as between the atoms. Most metals' empty p shells aren't projected on, so their neighbours' counts and shares take in part of that weight.", "The remaining notes are on the crystal's structure and ground state.", "In our tests on oxides, the gap in r²SCAN with a U missed measured ones by 0.5 eV on average, and was about as often too wide as too narrow.", "r²SCAN+U can choose the wrong magnetic order, or give one to a crystal that really has none."], "caution": "The crystal's structure or ground state is in some doubt; see the notes after the results.", "values": {"filled_shells": {"Co 3d": {"electrons_per_atom": 6.7, "centre_eV": -4.94, "lower_mark_eV": -7.4, "upper_mark_eV": -1.5}, "P 3p": {"electrons_per_atom": 1.0, "centre_eV": -5.03, "lower_mark_eV": -7.1, "upper_mark_eV": -2.1}, "O 2p": {"electrons_per_atom": 5.1, "centre_eV": -2.9, "lower_mark_eV": -6.9, "upper_mark_eV": -0.5}, "F 2p": {"electrons_per_atom": 5.7, "centre_eV": -3.92, "lower_mark_eV": -6.1, "upper_mark_eV": -2.2}}, "shares_within_0.3_eV_of_the_valence_band_top_percent": {"O 2p": 90, "Co 3d": 7, "F 2p": 1, "the rest": 2}, "shares_within_0.3_eV_of_the_conduction_band_bottom_percent": {"Co 3d": 81, "O 2p": 15, "F 2p": 3, "the rest": 1}, "shares_of_the_highest_filled_state_percent": {"O 2p": 89, "Co 3d": 8, "F 2p": 1, "the rest": 2}, "shares_of_the_lowest_empty_state_percent": {"Co 3d": 79, "O 2p": 17, "F 2p": 2, "P 3p": 1, "the rest": 1}}, "structure": {"cell": {"a": 5.094, "b": 5.324, "c": 7.232, "alpha": 110.72, "beta": 108.3, "gamma": 92.15}, "sites": [["Mg", "1a", 0, 0, 0], ["Co", "1c", 0, 0.5, 0], ["Co", "1f", 0.5, 0, 0.5], ["P", "2i", 0.384, 0.5895, 0.7406], ["O", "2i", 0.1777, 0.6695, 0.8643], ["O", "2i", 0.3138, 0.3112, 0.0918], ["O", "2i", 0.3326, 0.2782, 0.6393], ["O", "2i", 0.3361, 0.7322, 0.5897], ["F", "2i", 0.1468, 0.8692, 0.2336]], "relaxed_in": "r²SCAN+U (U = 2.3 eV on Co)", "starting_structure": "a calculated one from the Materials Project"}, "ground_state": {"method": "r²SCAN+U", "program": "our DFT code", "energy_above_hull_meV_per_atom": 77, "magnetic_order": "antiferromagnetic", "kind_of_order_is_decided_in_this_method": false}, "notes_on_the_results": {"notes": ["The remaining notes are on the crystal's structure and ground state.", "Learned potentials relaxed some other structures of this formula and put them higher, and DFT didn't calculate them, so one may still be lower.", "The electrons with a U may settle in several states, and this is the lowest that a search found in this cell."]}, "run_times": {"this_property": ["Our DFT code, r²SCAN+U single point with density of states (30 atoms, 4×4×4 k-mesh, 648-point k-mesh for the density of states, spin-polarised): 2.2 min on 16 vCPUs (AMD EPYC)."]}}